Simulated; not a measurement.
{"formula": "V5Mo5Si6", "space_group": "Amm2", "property": "orbital make-up of the electronic states", "method": {"name": "r²SCAN, with Löwdin's projections of the states", "program": "our DFT code", "known_error": "In our tests on 61 crystals, our DFT code and VASP agreed within 0.05 eV on a centre and 1 point on a share nine times in ten, but another choice of orbitals often changes a share by 10 to 60% of itself, and typically moves a centre by 0.1 eV, or by 0.3 for an early metal's d and 0.7 for a metal's p."}, "notes": ["Our DFT code projects the states on free atoms' orbitals, made orthogonal by Löwdin's method, and our own script averages over energy, so counts and shares are approximate.", "A shell's centre is the mean energy of the middle 80% of its filled states, over all its element's atoms, and its marks are the means around their 10% and 90% points. Its count includes its share of the bonds, so a formally empty shell has one too.", "Energies are from the Fermi level, and states are counted down to −17 eV. A shell may have gaps between its marks, so its centre is a mean and needn't be a level. Weight in a distant band can pull a mark far out, and the centre too.", "Densities of states are of both spins, and are converged to about 5%, except beside narrow peaks and in dips. Those at the Fermi level are averaged over about 0.1 eV, so beside a steep edge they take in its tail.", "The rest of the states lies in shells that aren't named, such as most elements' outer s, or in no orbital, as between the atoms. Most metals' empty p shells aren't projected on, so their neighbours' counts and shares take in part of that weight."], "caution": "The crystal's structure or ground state is in some doubt; see the notes after the results.", "structure": {"cell": {"a": 4.845, "b": 12.43, "c": 7.18}, "sites": [["V", "2a", 0, 0, 0], ["V", "8f", 0.2487, 0.167, 0.2545], ["Mo", "2b", 0.5, 0, 0.5095], ["Mo", "4d", 0, 0.1229, 0.631], ["Mo", "4e", 0.5, 0.122, 0.8791], ["Si", "2a", 0, 0, 0.3515], ["Si", "2b", 0.5, 0, 0.1549], ["Si", "4d", 0, 0.1981, 0.955], ["Si", "4e", 0.5, 0.2001, 0.5545]], "relaxed_in": "r²SCAN", "starting_structure": "a calculated one from the Alexandria database"}, "values": {"filled_shells": {"V 3d": {"electrons_per_atom": 4.0, "centre_eV": -2.19, "lower_mark_eV": -5.2, "upper_mark_eV": -0.5}, "Mo 4d": {"electrons_per_atom": 5.4, "centre_eV": -2.6, "lower_mark_eV": -5.8, "upper_mark_eV": -0.6}, "Si 3p": {"electrons_per_atom": 2.9, "centre_eV": -4.06, "lower_mark_eV": -6.9, "upper_mark_eV": -2.0}}, "states_at_the_fermi_level_per_eV_per_atom": 0.71, "mean_states_per_eV_per_atom_in_ranges_from_the_fermi_level": {"−1.5 to 0 eV": 0.68, "−0.3 to 0 eV": 0.6, "0 to 0.3 eV": 0.6, "0 to 1.5 eV": 0.79}, "shares_at_the_fermi_level_percent": {"V 3d": 47, "Mo 4d": 43, "Si 3p": 4, "the rest": 5}, "states_at_the_fermi_level_per_eV_per_atom_of_its_element": {"V 3d": 1.07, "Mo 4d": 0.98, "Si 3p": 0.084}}, "ground_state": {"method": "r²SCAN", "program": "our DFT code", "energy_above_hull_meV_per_atom": 0, "magnetic_order": "antiferromagnetic", "kind_of_order_is_decided_in_this_method": false}, "notes_on_the_results": {"notes": ["Within 1.5 eV of the Fermi level the density of states, per eV and atom and averaged over about 0.1 eV, is highest (1.07) at +0.60 eV. Within 1.5 eV of the Fermi level it is lowest (0.49) at −1.45 eV.", "The remaining notes are on the crystal's structure and ground state.", "The magnetic order is undecided, since the lowest states are too close to rank with confidence. DFT often gives a metal weak moments that the real one lacks, so this one's may not be real."]}, "run_times": {"this_property": ["Our DFT code, r²SCAN single point with density of states (32 atoms, 144 k-points, 847-point k-mesh for the density of states, spin-polarised): 6.6 min on 16 vCPUs (AMD EPYC)."]}}